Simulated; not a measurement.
{"material": "amorphous Si₇₅Al₁₃Y₁₂ oxynitride with 37% N", "family": "silicate glasses and oxynitrides", "design": {"base": "Si", "second": "Al", "second_percent": 13, "third": "Y", "third_percent": 12, "fourth": null, "fourth_percent": 0, "nitrogen": 37}, "nominal_atomic_percent": {"Al": 5.03, "N": 22.67, "O": 38.6, "Si": 29.04, "Y": 4.65}, "method": "One cell of this glass, which learned potentials quenched from the melt and DFT then relaxed. One cell's values scatter about the glass's. Springs kept the hot anions from pairing. So fast a quench leaves more disorder than a real glass has, and the composition may really crystallise or unmix. VASP then calculated the cells in r²SCAN+rVV10 at one k-point, without spin. A cell counts as relaxed if no force is over 0.15 eV/Å. A learned potential proposes how the ions follow a strain or a field, and directions in which it slides are pinned. That can leave one cell's modulus a fifth too high. The moduli are Voigt's averages, an upper bound. Neighbours are counted within 1.32 times the cation's usual distance to its three nearest anions, and their means are over the cations. The mean bond length averages each kind of bond's median. The formation energy is from the elements' crystals and molecules, whose runs had their own cutoff and k-meshes, with no correction. The electrons' responses are plain r²SCAN's. The spectrum is of independent electrons on a finer mesh, with the empty bands raised by HSE06's shift. Tauc's line is fitted where α is 30,000 to 200,000 per cm, and no gap is given where it ends well below the cells' lowest transitions. The index is at 633 nm, from ε∞ in a finite field, with that spectrum's dispersion.", "check_against_measurements": {"summary": "Against measurements on dense films and bulk glasses of oxides and oxynitrides, this method's mean error, and its root-mean-square error in a change, were: density 1% low and 5% (45 cases); Young's modulus 18% low and 21% (29 cases); index 1% high and 3% (34 cases); dielectric constant κ 3% low and 37% (76 cases); Tauc gap 13% low and 23% (31 cases, and 1 with no value). Over amorphous materials of all sorts, they were 1% high and 2% for 50 bond lengths, and 1% high and 13% for 53 coordination numbers. No formation energy or thermal conductivity was compared.", "properties": {"density": {"bar": "met", "least_change_taken_as_resolved": "12%"}, "Young's modulus": {"bar": "missed, with an error in a change of 21% (23% among films), against a bar of 11% and 64% for predicting no change", "least_change_taken_as_resolved": "26%"}, "refractive index": {"bar": "missed, with an error in a change of 4.1% among films, against a bar of 3.5% and 19% for predicting no change", "least_change_taken_as_resolved": "7%"}, "dielectric constant κ": {"bar": "missed, with an error in a change of 37% (45% among films), against a bar of 15% and 90% for predicting no change", "least_change_taken_as_resolved": "45%"}, "Tauc gap": {"bar": "missed, with an error in a change of 23%, against a bar of 9% and 39% for predicting no change", "least_change_taken_as_resolved": "26%"}, "mean bond length": {"bar": "missed, with an error in a change of 2.7% among films, against a bar of 2% and 22% for predicting no change", "least_change_taken_as_resolved": "4%"}, "mean coordination number": {"bar": "missed, with an error in a change of 13% (15% among films), against a bar of 10% and 69% for predicting no change", "least_change_taken_as_resolved": "17%"}}}, "atoms_in_the_cell": {"Al": 5, "N": 22, "O": 38, "Si": 28, "Y": 5}, "density_g_per_cm3": 3.049, "youngs_modulus_gpa": 136.062, "mean_coordination": 4.211, "mean_bond_length_angstrom": 1.809, "formation_energy_ev_per_atom": -2.319, "static_dielectric_constant": 7.645, "refractive_index": 1.777, "tauc_gap_ev": 4.695, "bulk_modulus_gpa": 99.259, "shear_modulus_gpa": 53.503, "electronic_dielectric_constant": 3.087, "hse06_gap_between_levels_at_gamma_ev": 3.996, "failures": [], "structure_from_the_learned_potential": {"cubic_cell_side_angstrom": 10.747, "positions_angstrom": {"Al": [[7.498, 4.248, 3.22], [7.148, 10.184, 8.676], [1.992, 6.992, 8.875], [10.312, 8.494, 2.857], [3.506, 1.136, 1.162]], "N": [[0.389, 10.041, 3.363], [3.062, 4.401, 5.92], [8.181, 5.919, 7.099], [8.236, 5.994, 2.858], [10.076, 4.06, 3.292], [0.191, 6.844, 3.302], [7.975, 3.24, 1.759], [8.707, 8.612, 1.891], [5.378, 6.068, 6.468], [3.818, 10.509, 10.746], [3.232, 2.84, 0.22], [6.379, 6.649, 1.095], [7.142, 3.429, 8.211], [10.247, 5.018, 1.042], [10.229, 10.2, 10.637], [4.923, 8.61, 5.302], [5.777, 1.596, 9.732], [5.707, 4.282, 10.403], [9.813, 7.765, 10.349], [8.409, 5.424, 9.808], [10.398, 1.776, 1.547], [8.846, 1.778, 10.112]], "O": [[3.356, 8.048, 9.473], [9.483, 3.393, 8.076], [2.977, 6.751, 5.155], [6.527, 8.25, 3.203], [7.314, 10.102, 5.002], [0.97, 8.621, 8.527], [0.383, 3.856, 5.673], [0.004, 0.002, 7.279], [0.612, 1.884, 4.044], [6.061, 6.694, 9.221], [3.755, 5.667, 0.807], [5.357, 10.082, 8.495], [1.641, 8.689, 0.35], [7.154, 4.671, 4.885], [1.98, 3.4, 8.376], [3.081, 6.496, 7.645], [2.112, 0.84, 2.075], [6.455, 2.588, 3.812], [0.653, 5.998, 9.454], [3.722, 2.341, 4.045], [4.998, 1.095, 5.942], [2.717, 8.633, 3.551], [2.671, 0.089, 4.804], [7.475, 7.51, 5.488], [7.886, 0.84, 7.791], [4.125, 8.234, 1.223], [4.505, 3.413, 8.01], [4.81, 3.882, 2.23], [1.29, 8.923, 5.803], [9.82, 8.198, 6.811], [2.577, 1.966, 6.434], [4.449, 6.667, 3.165], [0.861, 1.675, 9.785], [3.223, 1.21, 8.762], [9.181, 2.195, 5.421], [7.444, 8.658, 7.819], [7.579, 9.85, 10.389], [5.055, 1.319, 2.015]], "Si": [[3.909, 7.785, 4.259], [10.278, 3.0, 4.581], [0.659, 0.917, 2.722], [6.476, 8.779, 4.733], [9.887, 5.707, 2.647], [3.141, 3.344, 7.163], [9.642, 3.41, 1.674], [6.699, 5.775, 10.352], [5.019, 2.532, 3.117], [3.259, 8.938, 0.092], [4.555, 0.465, 9.389], [0.368, 8.864, 10.113], [7.502, 7.366, 2.247], [6.894, 5.834, 5.905], [8.333, 4.692, 8.265], [0.31, 9.222, 7.045], [3.761, 5.829, 6.305], [3.571, 1.293, 5.3], [5.703, 3.179, 9.088], [4.306, 4.126, 0.666], [4.712, 6.788, 1.564], [8.891, 9.099, 0.284], [8.342, 7.63, 6.959], [8.298, 2.218, 8.625], [2.361, 2.339, 9.605], [1.734, 9.619, 4.371], [9.998, 6.005, 10.367], [10.296, 1.171, 10.68]], "Y": [[7.103, 1.357, 5.615], [7.113, 1.443, 0.849], [0.343, 2.102, 7.146], [5.021, 7.891, 7.888], [1.558, 5.187, 4.361]]}}, "structure_relaxed_by_dft": {"cubic_cell_side_angstrom": 10.751, "positions_angstrom": {"Al": [[7.468, 4.221, 3.224], [7.154, 10.195, 8.674], [2.023, 6.999, 8.879], [10.298, 8.487, 2.87], [3.501, 1.139, 1.173]], "N": [[0.382, 10.033, 3.361], [3.057, 4.392, 5.926], [8.205, 5.927, 7.11], [8.22, 5.967, 2.854], [10.131, 4.055, 3.278], [0.172, 6.841, 3.321], [7.997, 3.189, 1.801], [8.717, 8.586, 1.884], [5.399, 6.048, 6.452], [3.821, 10.527, 10.751], [3.223, 2.853, 0.233], [6.372, 6.665, 1.083], [7.143, 3.441, 8.228], [10.24, 5.023, 1.034], [10.228, 10.197, 10.629], [4.938, 8.619, 5.3], [5.781, 1.616, 9.751], [5.685, 4.318, 10.392], [9.815, 7.766, 10.337], [8.409, 5.425, 9.82], [10.414, 1.76, 1.543], [8.848, 1.789, 10.123]], "O": [[3.383, 8.065, 9.462], [9.486, 3.393, 8.081], [2.993, 6.746, 5.163], [6.543, 8.256, 3.198], [7.331, 10.119, 4.978], [0.988, 8.623, 8.523], [0.375, 3.857, 5.689], [10.748, 10.748, 7.287], [0.593, 1.861, 4.063], [6.09, 6.729, 9.196], [3.744, 5.688, 0.81], [5.364, 10.105, 8.499], [1.652, 8.687, 0.332], [7.249, 4.656, 4.909], [1.972, 3.405, 8.384], [3.104, 6.484, 7.652], [2.12, 0.827, 2.095], [6.42, 2.625, 3.842], [0.672, 6.018, 9.456], [3.687, 2.347, 4.04], [4.99, 1.102, 5.932], [2.719, 8.627, 3.552], [2.664, 0.082, 4.803], [7.477, 7.517, 5.495], [7.883, 0.848, 7.793], [4.127, 8.255, 1.232], [4.5, 3.413, 8.019], [4.805, 3.898, 2.227], [1.293, 8.921, 5.803], [9.832, 8.193, 6.818], [2.561, 1.954, 6.445], [4.466, 6.671, 3.171], [0.856, 1.668, 9.781], [3.225, 1.22, 8.772], [9.172, 2.205, 5.425], [7.452, 8.69, 7.797], [7.58, 9.838, 10.379], [5.05, 1.338, 2.025]], "Si": [[3.92, 7.789, 4.267], [10.281, 3.003, 4.582], [0.658, 0.905, 2.73], [6.487, 8.786, 4.729], [9.879, 5.701, 2.646], [3.136, 3.336, 7.171], [9.662, 3.4, 1.674], [6.692, 5.801, 10.34], [4.993, 2.554, 3.126], [3.273, 8.952, 0.083], [4.564, 0.48, 9.398], [0.369, 8.862, 10.11], [7.502, 7.348, 2.243], [6.922, 5.822, 5.91], [8.341, 4.696, 8.275], [0.316, 9.221, 7.048], [3.78, 5.81, 6.308], [3.553, 1.293, 5.299], [5.7, 3.196, 9.098], [4.3, 4.148, 0.661], [4.712, 6.805, 1.566], [8.893, 9.088, 0.278], [8.347, 7.636, 6.965], [8.289, 2.223, 8.637], [2.354, 2.347, 9.618], [1.731, 9.615, 4.362], [10.006, 6.006, 10.364], [10.294, 1.164, 10.68]], "Y": [[7.103, 1.369, 5.617], [7.118, 1.41, 0.881], [0.336, 2.102, 7.156], [5.036, 7.917, 7.858], [1.526, 5.219, 4.4]]}}, "run_times": ["melt and quench on the learned potential PET-MAD-S 1.6 (with VASP's single points, to correct its pressure), 6 runs (98 to 103 atoms): 6,643 to 6,990 s each on 4 vCPUs (AMD EPYC).", "r²SCAN+rVV10 relaxation in VASP, 6 runs (98 to 103 atoms): 329 to 1,025 s each on 16 vCPUs (AMD EPYC, Intel Xeon).", "r²SCAN response to a field in VASP, 4 runs (98 to 101 atoms): 1,239 to 1,815 s each on 16 vCPUs (AMD EPYC).", "r²SCAN+rVV10 force constants in VASP, 4 runs (98 to 101 atoms): 374 to 586 s each on 16 vCPUs (AMD EPYC, Intel Xeon).", "r²SCAN+rVV10 elastic constants in VASP, 6 runs (98 to 103 atoms): 497 to 1,082 s each on 16 vCPUs (AMD EPYC, Intel Xeon).", "HSE06 levels in VASP, 4 runs (98 to 101 atoms): 97 to 297 s each on 16 vCPUs (AMD EPYC, Intel Xeon).", "r²SCAN optical spectrum in VASP, 4 runs (98 to 101 atoms): 506 to 737 s each on 16 vCPUs (AMD EPYC)."]}